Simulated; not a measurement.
{"fragment": "CH", "formula": "CH", "covered_by": "Si*, 15 in the cell, or 13.0 a nm²", "face": "NiSi(111)", "about": "Part of a network of reactions for the thermal atomic layer deposition of NiSi on itself. The slab was cut from the crystal at rev-vdW-DF2's lattice (a = 5.156, b = 3.364, c = 5.600 Å), and is 8.2 Å thick, with its lowest 57% of atoms held and Ni and Si outermost. In rev-vdW-DF2 it had the lowest surface energy, by only 1 to 3%, of 39 endings of 9 low-index faces that aren't polar, each in its smallest cell, at chemical potentials midway between those of the film's equilibria with its two neighbouring solids. In rev-vdW-DF2's tests of this slab with Cl, CO and an adatom, a finer k-mesh than the energies' moved an energy of adsorption by up to 0.01 eV (0.8%), a wider cell (where the site was the same) by 0.009 eV (0.7%), and more held layers by 0.03 eV (2.3%), where the percentages are of those energies' mean size.", "method": "Plane-wave PAW DFT in our DFT code. rev-vdW-DF2 made the structures and vibrations, from starts that learned potentials proposed, and r²SCAN+rVV10, optB88-vdW and RPBE are single points on those structures. optB88-vdW is close kin to rev-vdW-DF2, so their agreement shows little. RPBE has no dispersion, so it binds large fragments too weakly, to the slab and to each other. A star marks what is adsorbed. Energies are electronic, with no zero-point energy unless they say so. PET-MAD ran with D3 dispersion. The slab is Ni42Si48, with its lowest 51 atoms held, in a cell of 1.16 nm² by 25 Å, with a dipole correction. Its k-mesh is 2×2 shifted for structures and 3×3 shifted for energies, which are extrapolated from a Gaussian smearing of 0.2 eV. Each energy had a search for lower electronic states. rev-vdW-DF2's also tested for a magnet, and the other methods have spin only where it found one. In a bond or a structure the slab's atoms are marked (s) and the layer's (l), and z is from the slab's highest atom under the layer alone. Atoms count as bonded within 1.22 times the sum of their covalent radii plus 0.1 Å, and hollows of different stacking aren't told apart. Wavenumbers are with the slab held still, so by the reduced mass the stretch of a bond to one of its atoms is too low, by up to about half where that atom is much the lighter. The layer is held still too, so the stretch of a heavy atom's bond to one of its light atoms can be several times too low. The layer serves as the surface. Its atoms stay near their places in the lowest arrangement found in which all touch the slab, and none of the slab's moves by over about 1.8 Å. Each energy is taken against that layer alone. Whatever the equation names is added to the whole layer. Whether such a layer would form, or last at a process's temperature, isn't tested here.", "the_layer_alone_in_rev-vdW-DF2": {"copies_by_their_bonds": {"Si to 2 Si": 6, "Si to 2 Ni and 1 Si": 3, "Si to 1 Ni and 2 Si": 3, "Si to 1 Ni and 1 Si": 3}, "contacts_of_bonding_length_between_copies": {"Si–Si": 21}}, "known_errors": ["Against 9 binding energies of H, O and small molecules on Ru, Rh and Ir, derived from measurements, the mean absolute error was 0.33 eV (29% of the mean size) in rev-vdW-DF2, 0.49 (43%) in r²SCAN+rVV10, 0.33 (29%) in optB88-vdW and 0.29 (25%) in RPBE. In rev-vdW-DF2, all of them were too strong. RPBE's error is mostly that of NH₃ and two alkanes, which it binds too weakly or not at all. In rev-vdW-DF2, 7 differences between them of over 0.2 eV (0.61 on average) were 25% off, and 100% had the right sign. So rev-vdW-DF2 missed our pass mark (0.2 eV and 25%, with differences under 50% off and 85% right in sign). Trends between faces are barely tested. No measured case had a halogen, a precursor or a large ligand, or was on Mo or a compound.", "That check is of clean faces. Among spectators only two values were checked, water's binding among O on Ru and CO's barrier to burning among O on Rh (with 0.44 of a layer, against the measured 0.5), and the mean absolute error was 0.18 eV (20% of the mean size) in rev-vdW-DF2, 0.33 (37%) in r²SCAN+rVV10, 0.18 (21%) in optB88-vdW and 0.27 (30%) in RPBE. These are too few for a pass.", "A lower arrangement may exist. A fragment that is no step's reactant has seldom had such a start.", "Of 161 random states and tops on covered faces, a search twice as long from another seed found one lower by over 0.1 eV for 29 (18%), by 1.12 eV at most, and only a higher one for 25. It found one for 1 of the 2 that had none.", "In 14 random cases with no spin in the narrower cells, VASP's r²SCAN+rVV10 gave the saddles' heights over their two ends within 0.008 eV of this program's on average (1.0% of their mean size), and 0.04 eV at worst."], "search": "The learned potential PET-MAD relaxed 32 starts, and then 16 changes to the lowest. Another learned potential relaxed the lowest again, with more starts. DFT relaxed 2 of the proposed structures.", "reaction": "CH4(g) → CH* + 1.5 H2(g)", "its_energy_eV": {"covered": {"rev-vdW-DF2": 1.0, "r²SCAN+rVV10": 1.14, "optB88-vdW": 0.98, "RPBE": 1.36, "range": "0.38 eV, 34% of their mean size (0.16 eV without RPBE)", "signs": "agree"}, "clean": {"rev-vdW-DF2": 0.94, "r²SCAN+rVV10": 0.95, "optB88-vdW": 0.96, "RPBE": 1.3}}, "rise_from_the_clean_face_eV": {"rev-vdW-DF2": 0.06, "r²SCAN+rVV10": 0.19, "optB88-vdW": 0.03, "RPBE": 0.06, "range": "0.16 eV, of values near zero (0.16 eV without RPBE)", "signs": "too near zero to tell"}, "in_rev-vdW-DF2": {"bonded": "C to 3 Si", "bonded_on_the_clean_face": "C to 1 Ni and 3 Si", "bonds_to_the_slab_Å": {"C1–Si(l)": [1.91, 1.92, 1.99]}, "own_bonds_Å": {"C1–H2": 1.1}, "bader_charge_e": -1.84, "bader_charges_e": {"C1": -1.89, "H2": 0.05}, "work_function_eV": {"the_layer_alone": 4.43, "with_it": 4.28}, "wavenumbers_cm-1": "475 531 544 839 882 2983", "structure_Å": "C1 0.00 0.00 2.67; H2 0.21 -0.01 3.75; Si(l) 0.54 -1.60 1.77; Si(l) 1.20 1.12 1.68; Si(l) -1.89 0.26 2.09"}, "run_times": ["a search for a fragment's layers with the learned potential PET-MAD (111 atoms): 1,681 s on 16 vCPUs (AMD EPYC).", "anneals by molecular dynamics, and relaxations with a learned potential, and not DFT (105 atoms): 44 s on one shared H100.", "relaxations with a learned potential, and not DFT, 2 runs (105 to 107 atoms): 4 to 8 s each on one shared H100.", "rev-vdW-DF2 relaxation of a slab in our DFT code, 6 runs (105 to 107 atoms): 53 to 216 s each on 16 vCPUs (AMD EPYC, Intel Xeon).", "rev-vdW-DF2 single point on a slab in our DFT code, with a search for lower electronic states, 3 runs (105 to 107 atoms): 82 to 321 s each on 16 vCPUs (AMD EPYC, Intel Xeon).", "a search for a fragment's poses with the learned potential PET-MAD (107 atoms): 165 s on 16 vCPUs (Intel Xeon).", "r²SCAN+rVV10 single point on a slab in our DFT code, with a search for lower electronic states, 2 runs (105 to 107 atoms): 137 to 269 s each on 16 vCPUs (AMD EPYC, Intel Xeon).", "optB88-vdW single point on a slab in our DFT code, with a search for lower electronic states, 2 runs (105 to 107 atoms): 40 to 177 s each on 16 vCPUs (AMD EPYC, Intel Xeon).", "RPBE single point on a slab in our DFT code, with a search for lower electronic states, 2 runs (105 to 107 atoms): 33 to 51 s each on 16 vCPUs (AMD EPYC).", "rev-vdW-DF2 force constants of an adsorbate by finite differences in our DFT code (107 atoms): 562 s on 16 vCPUs (Intel Xeon)."]}